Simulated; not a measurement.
{"formula": "La3SbO7", "space_group": "Cmcm", "property": "Seebeck coefficient against doping and temperature", "of": {"carriers": "holes"}, "method": {"name": "Boltzmann equation at a constant relaxation time, on r²SCAN's bands with spin–orbit coupling", "program": "The DFT code and BoltzTraP2 26.3.1"}, "notes": ["BoltzTraP2 interpolated the bands from 114 k-points that symmetry leaves distinct, and misses further points near the edges by about 1 meV.", "Each mass is that of one parabolic band with as many holes and the same conductivity or Seebeck coefficient.", "The values without an axis are for grains of all orientations side by side.", "While one sign of carrier conducts, the coefficient depends on how the relaxation time changes with energy, and not on its length. The second set of values has scattering in proportion to the density of states, which in doped crystals missed measurements by more, nearly always falling short, and sometimes had the wrong sign.", "The highest power factor is sought among the dopings of 10¹⁷ to 10²¹ per cm³ that give the coefficient the carriers' own sign, and leave the Fermi level within 0.5 eV of the gap.", "Doping only moves the Fermi level in the static crystal's bands, which is crude at 10²¹ per cm³. Phonon drag and polarons are left out, and whether the crystal can be so doped or so heated isn't calculated.", "The remaining notes are on the crystal's structure and ground state.", "The gap in r²SCAN is typically 20 to 30% too narrow, by our tests."], "caution": "Some of these results are doubtful; see the notes after them.", "structure": {"cell": {"a": 11.18, "b": 7.619, "c": 7.765}, "sites": [["La", "4a", 0, 0, 0], ["La", "8g", 0.2275, 0.2969, 0.25], ["Sb", "4b", 0, 0.5, 0], ["O", "4c", 0, 0.4241, 0.25], ["O", "8g", 0.1305, 0.0237, 0.25], ["O", "16h", 0.1243, 0.3167, 0.5346]], "relaxed_in": "r²SCAN", "starting_structure": "a calculated one from the Materials Project"}, "values": {"net_doping_per_cm3": [1e+18, 1e+19, 1e+20, 1e+21], "seebeck_coefficient_microvolt_per_K": {"300 K": [611, 413, 222, 78], "600 K": [705, 507, 311, 132], "900 K": [757, 559, 361, 171]}, "seebeck_coefficient_with_scattering_by_density_of_states_microvolt_per_K": {"300 K": [555, 358, 170, 21], "600 K": [641, 442, 246, 64], "900 K": [694, 496, 298, 106]}, "seebeck_coefficient_by_axis_microvolt_per_K": {"a": {"300 K": [627, 430, 240, 105], "600 K": [736, 538, 342, 161], "900 K": [782, 584, 386, 193]}, "b": {"300 K": [606, 408, 217, 62], "600 K": [689, 491, 294, 110], "900 K": [738, 539, 342, 150]}, "c": {"300 K": [605, 407, 216, 85], "600 K": [711, 513, 318, 149], "900 K": [775, 577, 380, 195]}}, "conductivity_over_relaxation_time_1e18_per_ohm_m_s": {"300 K": [0.013, 0.13, 1.3, 11], "600 K": [0.011, 0.1, 1.0, 8.4], "900 K": [0.0073, 0.073, 0.72, 6.1]}, "conductivity_over_relaxation_time_by_axis_1e18_per_ohm_m_s": {"a": {"300 K": [0.0093, 0.094, 0.94, 9.9], "600 K": [0.009, 0.09, 0.89, 8.4], "900 K": [0.0071, 0.071, 0.71, 6.5]}, "b": {"300 K": [0.026, 0.26, 2.5, 19], "600 K": [0.019, 0.19, 1.8, 14], "900 K": [0.012, 0.12, 1.2, 9.3]}, "c": {"300 K": [0.005, 0.05, 0.49, 3.7], "600 K": [0.0039, 0.039, 0.38, 3.1], "900 K": [0.0028, 0.028, 0.28, 2.4]}}, "fermi_level_below_the_valence_band_top_eV": {"300 K": [-0.12, -0.06, 0.01, 0.12], "600 K": [-0.3, -0.18, -0.06, 0.09], "900 K": [-0.52, -0.34, -0.16, 0.04]}, "conductivity_mass_in_electron_masses": {"300 K": [2.1, 2.1, 2.1, 2.6], "600 K": [2.7, 2.7, 2.7, 3.4], "900 K": [3.9, 3.9, 3.9, 4.7]}, "seebeck_mass_in_electron_masses": {"300 K": [2.5, 2.5, 2.5, 2.7], "600 K": [2.6, 2.6, 2.6, 2.6], "900 K": [2.6, 2.6, 2.6, 2.5]}, "highest_power_factor_over_relaxation_time_1e10_W_per_m_K2_s": {"300 K": 7.7, "600 K": 16, "900 K": 18}, "doping_at_that_power_factor_per_cm3": {"300 K": 3e+20, "600 K": 6e+20, "900 K": 8e+20}, "seebeck_coefficient_at_that_power_factor_microvolt_per_K": {"300 K": 139, "600 K": 171, "900 K": 186}, "gap_of_these_bands_eV": 3.65}, "ground_state": {"method": "r²SCAN", "program": "dft", "energy_above_hull_meV_per_atom": 0, "magnetic_order": "none"}, "notes_on_the_results": {"notes": ["The bands have a gap of 3.65 eV, against a gap of 3.65 eV without spin–orbit coupling. r²SCAN puts empty f bands too low and filled ones too high, so these results would be unreliable if the narrow f bands of La lay near a band edge, which this calculation doesn't tell.", "Within 0.3 eV of their top, the valence bands have maxima at the zone-boundary point k = (1, 0, 0) (one valley), at the zone-boundary point k = (1, 0, 0.5) (one valley, 0.10 eV lower) and at a point near k = (0.02, 0.42, 0.35) (2 valleys, 0.18 eV lower). Here k is in the reciprocal axes of the conventional cell. Valleys with a barrier of under 15 meV between them count as one.", "The remaining notes are on the crystal's structure and ground state.", "Learned potentials relaxed some other structures of this formula and put them higher, and DFT didn't calculate them, so one may still be lower."], "on_the_method": {"known_error": "In our only tests with gaps over 1 eV in r²SCAN, on three oxides and TiCoSb, whose gaps reach 2.2 eV, it fell short of all 14 measured coefficients, typically by a third."}}, "run_times": {"this_property": ["r²SCAN+SOC single point with band energies, 3 runs (22 atoms, 36 k-points): from 39 s (bands at 32 k-points) to 87 s (bands at 97 k-points) on 16 vCPUs (AMD EPYC), summing to 2.8 min.", "BoltzTraP2, band interpolation and Boltzmann transport (22 atoms, 18 bands, 114 irreducible k-points): 4 s on 4 vCPUs (AMD EPYC).", "BoltzTraP2, band interpolation and search for valleys (22 atoms, 18 bands, 114 irreducible k-points): 2 s on 4 vCPUs (AMD EPYC).", "Together these used 44 vCPU-minutes."]}}